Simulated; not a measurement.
{"material": "amorphous Sc₂O₃ on monolayer WSe₂", "family": "amorphous insulators on monolayer channels", "design": {"channel": "WSe2", "host": "Sc", "guest": null, "share": 0.3, "nitrogen": 0}, "what": "one periodic stack of amorphous Sc₂O₃ and monolayer WSe₂, with two interfaces", "formula": "Sc50W12H8O79Se24", "method": "A stack is periodic, with one perfect trigonal prismatic sheet of 12 formula units between the two faces of a film of the insulator. The film was melted and quenched alone by the learned potential PET-MAD, with every mass set to 25 u, and four hydrogens on each face, which extra anions balance (two H₂O in an oxide). Restraints kept it within 21 Å, the anions apart, and each hydrogen on an anion near its face. That potential, with D3's dispersion, laid the sheet on the film and set the stack's height. Then r²SCAN+rVV10 relaxed its atoms for up to about eight steps at Γ, and r²SCAN at one other k-point lined up the sheet and the film's middle by the potentials at their atoms. The insulator's edges are medians over 6 cells of the glass alone, which PET-MAD quenched and r²SCAN relaxed. They are from PBE0 with 1/ε∞ of exact exchange, in one snapshot of PET-MAD's zero-point and 300 K vibrations. The sheet is cut from the 2H crystal, as r²SCAN+rVV10 relaxes that. Its edges are the free sheet's in HSE06, each moved as spin–orbit coupling moves r²SCAN's. The code is our DFT code, but for the crystal, the spin–orbit shifts and the glass's ε∞, which are VASP's.", "check_against_measurements": {"summary": "This method failed its check, against 20 barriers for holes by photoemission on MoS₂ and WS₂ of one or more layers. A change of insulator was 1.31 eV off (root mean square), where 0.5 was allowed and predicting no change gives 1.28. The values were 1.0 eV off, and the worst, one each of TiO₂ and ZnO, 2.5 eV. Three changes of channel on silica were 0.95 eV off, against 0.57. Six conduction edges by internal photoemission were from 0.4 eV too low to 1.4 eV too high. These figures are from before hydrogen was tethered to the anions in the melt. The channel's gap, which the barrier for electrons subtracts, is unchecked, as are the density, the permittivity and the bonds.", "properties": {}}, "caveats": ["The barriers rest on the dipoles of the film's faces, which the potential and the assumed amount of hydrogen set, and the standard errors leave that out. The potential feels no long-range field, and nothing keeps a film unpolarised. So a stack's barriers are for the film's middle, between faces whose own can differ by 2 eV. An insulator that is grown on a sheet may meet it quite differently, and its screening of the sheet's gap isn't included.", "A stack has a gap if r²SCAN gives it over 0.3 eV at its one k-point. The others are averaged in, and the mean is unsound if they are the majority.", "By our own rule, a cell is partly crystallised if its cations' strongest Bragg peak is over half a perfect crystal's. Glassy ones have 0.15 to 0.4 of it, and some lie between.", "The hybrid's gaps of these glasses can miss those of real films by about 2 eV either way. Silica's is 9.9 eV against a measured 8.9 (Afanas'ev and Stesmans, 2000).", "The quick quench leaves defects in some films, such as molecules of water, or silicon with under four anions."], "this_stack": {"electron_barrier_ev": 1.344, "hole_barrier_ev": 2.67, "r2scan_gap_at_one_k_point_ev": 2.237}, "mean_of_all_stacks": {"electron_barrier_ev": 1.898, "hole_barrier_ev": 2.117, "percent_with_a_gap": 100.0}, "partly_crystallised": false, "strongest_bragg_peak_of_the_cations": 0.37, "closest_pair_across_without_hydrogen": {"atoms": "Se–O", "angstrom": 3.0}, "hydrogens_on_no_anion": 0, "quench_ps": 15.0, "structure_from_learned_potential": {"lattice_angstrom": [[11.424, 0.0, 0.0], [-5.712, 9.894, 0.0], [0.0, 0.0, 24.137]], "sites_fractional": [["W", 0.2152, 0.7053, 0.0682], ["Se", 0.8823, 0.3725, 0.9991], ["Se", 0.8806, 0.3702, 0.1364], ["W", 0.3832, 0.0382, 0.0678], ["Se", 0.0484, 0.7048, 0.9995], ["Se", 0.0488, 0.7053, 0.1372], ["W", 0.2162, 0.2061, 0.0678], ["Se", 0.8816, 0.8722, 0.0004], ["Se", 0.8818, 0.8723, 0.1377], ["W", 0.3822, 0.5392, 0.0678], ["Se", 0.0487, 0.2048, 0.9991], ["Se", 0.0502, 0.2052, 0.1364], ["W", 0.5482, 0.8726, 0.0675], ["Se", 0.2148, 0.5384, 0.9992], ["Se", 0.2149, 0.5379, 0.1365], ["W", 0.5495, 0.372, 0.068], ["Se", 0.2147, 0.0372, 0.9994], ["Se", 0.2159, 0.0383, 0.136], ["W", 0.7155, 0.7055, 0.0687], ["Se", 0.383, 0.3724, 0.9989], ["Se", 0.3834, 0.3731, 0.1357], ["W", 0.8819, 0.039, 0.0683], ["Se", 0.5495, 0.7054, 0.9991], ["Se", 0.5482, 0.7071, 0.1367], ["W", 0.7146, 0.2045, 0.0674], ["Se", 0.381, 0.871, 0.9987], ["Se", 0.3825, 0.8722, 0.1368], ["W", 0.8821, 0.5389, 0.0683], ["Se", 0.5486, 0.2053, 0.9987], ["Se", 0.5491, 0.2051, 0.1366], ["W", 0.0476, 0.8705, 0.0685], ["Se", 0.716, 0.5394, 0.9995], ["Se", 0.715, 0.5384, 0.1375], ["W", 0.0484, 0.3713, 0.0679], ["Se", 0.7158, 0.0384, 0.9987], ["Se", 0.7143, 0.0383, 0.1363], ["Sc", 0.9211, 0.3361, 0.6495], ["Sc", 0.173, 0.2352, 0.5106], ["O", 0.7997, 0.2806, 0.5712], ["Sc", 0.4148, 0.1354, 0.4902], ["Sc", 0.4584, 0.1682, 0.7117], ["O", 0.3949, 0.0079, 0.5595], ["Sc", 0.0869, 0.7278, 0.3094], ["Sc", 0.3131, 0.8617, 0.6944], ["O", 0.3887, 0.4529, 0.6389], ["Sc", 0.6244, 0.9992, 0.4547], ["O", 0.4459, 0.8251, 0.4734], ["Sc", 0.7194, 0.6568, 0.5154], ["Sc", 0.5664, 0.6457, 0.6222], ["Sc", 0.7288, 0.3199, 0.4827], ["O", 0.3836, 0.5048, 0.7499], ["Sc", 0.9505, 0.915, 0.3117], ["O", 0.0739, 0.3011, 0.4492], ["O", 0.9167, 0.2848, 0.7355], ["O", 0.9662, 0.1321, 0.5392], ["O", 0.2675, 0.9632, 0.45], ["O", 0.2509, 0.3726, 0.2476], ["O", 0.2375, 0.5746, 0.4309], ["O", 0.3945, 0.2258, 0.2321], ["Sc", 0.857, 0.5939, 0.42], ["Sc", 0.4084, 0.8994, 0.3091], ["O", 0.9398, 0.5381, 0.8015], ["O", 0.5775, 0.9365, 0.2618], ["O", 0.2873, 0.9929, 0.7398], ["O", 0.4447, 0.86, 0.7516], ["O", 0.2602, 0.7567, 0.3593], ["O", 0.9461, 0.4572, 0.4828], ["Sc", 0.1068, 0.9629, 0.7181], ["O", 0.6501, 0.4222, 0.2917], ["O", 0.9519, 0.8168, 0.758], ["O", 0.3933, 0.068, 0.3276], ["Sc", 0.032, 0.6143, 0.5398], ["O", 0.7398, 0.3739, 0.3959], ["O", 0.068, 0.0418, 0.2549], ["Sc", 0.3605, 0.5658, 0.493], ["Sc", 0.9413, 0.1323, 0.711], ["O", 0.8974, 0.1714, 0.2496], ["O", 0.1314, 0.3932, 0.3458], ["O", 0.7001, 0.6035, 0.3747], ["O", 0.7945, 0.1109, 0.651], ["Sc", 0.7757, 0.8164, 0.7282], ["Sc", 0.2407, 0.0186, 0.5942], ["O", 0.7415, 0.8234, 0.309], ["Sc", 0.5649, 0.5079, 0.7515], ["Sc", 0.0792, 0.218, 0.2842], ["Sc", 0.5796, 0.1877, 0.3691], ["O", 0.691, 0.604, 0.682], ["O", 0.485, 0.0106, 0.6605], ["O", 0.7838, 0.9888, 0.752], ["O", 0.63, 0.992, 0.5515], ["O", 0.9002, 0.7238, 0.887], ["O", 0.3025, 0.1877, 0.5437], ["Sc", 0.0542, 0.8911, 0.4634], ["O", 0.9184, 0.7321, 0.283], ["O", 0.1095, 0.3252, 0.6631], ["O", 0.1207, 0.1497, 0.7498], ["O", 0.9415, 0.9584, 0.6678], ["O", 0.3448, 0.3882, 0.4656], ["O", 0.081, 0.8943, 0.3632], ["O", 0.0427, 0.4772, 0.5931], ["O", 0.9967, 0.539, 0.2625], ["O", 0.5944, 0.7788, 0.685], ["O", 0.341, 0.6755, 0.2666], ["O", 0.298, 0.1676, 0.6533], ["Sc", 0.4314, 0.3793, 0.2778], ["Sc", 0.9257, 0.1027, 0.4322], ["O", 0.9327, 0.0889, 0.3474], ["O", 0.5769, 0.2946, 0.6444], ["O", 0.2865, 0.6727, 0.6709], ["Sc", 0.7387, 0.4923, 0.6319], ["O", 0.501, 0.7346, 0.3503], ["Sc", 0.2597, 0.07, 0.3822], ["Sc", 0.5546, 0.7528, 0.2689], ["Sc", 0.7195, 0.6194, 0.2905], ["O", 0.6275, 0.178, 0.7487], ["Sc", 0.2305, 0.5036, 0.6164], ["O", 0.8831, 0.6379, 0.5791], ["Sc", 0.8538, 0.6631, 0.8127], ["O", 0.405, 0.4629, 0.3595], ["O", 0.0495, 0.7117, 0.4625], ["O", 0.6869, 0.447, 0.7983], ["O", 0.1198, 0.1019, 0.4408], ["Sc", 0.309, 0.5942, 0.3479], ["Sc", 0.6267, 0.0107, 0.7214], ["Sc", 0.42, 0.6858, 0.727], ["O", 0.2359, 0.1997, 0.3294], ["Sc", 0.944, 0.8259, 0.609], ["Sc", 0.6625, 0.7566, 0.3958], ["Sc", 0.8177, 0.4178, 0.3121], ["Sc", 0.2572, 0.0586, 0.2593], ["Sc", 0.2541, 0.773, 0.446], ["O", 0.6034, 0.5179, 0.577], ["Sc", 0.4493, 0.3267, 0.5954], ["O", 0.9771, 0.5581, 0.3651], ["Sc", 0.6003, 0.1466, 0.5932], ["O", 0.2289, 0.7183, 0.5338], ["O", 0.0675, 0.9259, 0.5478], ["Sc", 0.8041, 0.3603, 0.7578], ["Sc", 0.2822, 0.3244, 0.7026], ["Sc", 0.7392, 0.0584, 0.3092], ["O", 0.199, 0.4119, 0.5417], ["O", 0.6888, 0.6835, 0.7895], ["O", 0.4328, 0.3091, 0.745], ["O", 0.5473, 0.5771, 0.2516], ["O", 0.5849, 0.0093, 0.369], ["O", 0.7567, 0.8043, 0.5795], ["O", 0.7296, 0.2241, 0.3094], ["O", 0.2394, 0.8693, 0.2618], ["O", 0.8543, 0.7674, 0.4548], ["Sc", 0.4238, 0.8367, 0.5548], ["Sc", 0.7986, 0.0058, 0.5832], ["Sc", 0.0404, 0.4423, 0.4096], ["O", 0.8434, 0.4427, 0.6829], ["O", 0.4331, 0.2421, 0.4138], ["O", 0.5724, 0.1419, 0.4529], ["Sc", 0.2308, 0.3161, 0.3933], ["O", 0.5683, 0.2694, 0.5393], ["O", 0.1314, 0.8654, 0.6501], ["Sc", 0.9713, 0.316, 0.5264], ["O", 0.7491, 0.9306, 0.4357], ["O", 0.7071, 0.495, 0.4764], ["O", 0.8171, 0.1893, 0.4615], ["O", 0.4291, 0.6603, 0.5706], ["O", 0.5613, 0.6309, 0.4641], ["Sc", 0.5305, 0.4504, 0.4219], ["H", 0.9912, 0.5491, 0.2231], ["H", 0.8783, 0.2217, 0.2227], ["H", 0.2596, 0.4524, 0.2304], ["H", 0.2792, 0.6624, 0.237], ["H", 0.1368, 0.1602, 0.789], ["H", 0.0352, 0.5711, 0.799], ["H", 0.8857, 0.7901, 0.9053], ["H", 0.6238, 0.3809, 0.824]]}, "structure_after_r2scan": {"lattice_angstrom": [[11.424, 0.0, 0.0], [-5.712, 9.894, 0.0], [0.0, 0.0, 24.137]], "sites_fractional": [["W", 0.2268, 0.7202, 0.0653], ["Se", 0.894, 0.3866, 0.9958], ["Se", 0.8926, 0.3844, 0.1337], ["W", 0.3949, 0.053, 0.0653], ["Se", 0.0604, 0.7193, 0.9958], ["Se", 0.0602, 0.7192, 0.135], ["W", 0.2281, 0.2203, 0.0655], ["Se", 0.893, 0.8863, 0.9971], ["Se", 0.8931, 0.8864, 0.1351], ["W", 0.3941, 0.553, 0.0653], ["Se", 0.0611, 0.2193, 0.996], ["Se", 0.0611, 0.2193, 0.1342], ["W", 0.5602, 0.8869, 0.0647], ["Se", 0.2272, 0.5532, 0.9962], ["Se", 0.2263, 0.5525, 0.134], ["W", 0.5609, 0.3859, 0.0656], ["Se", 0.2266, 0.0521, 0.9966], ["Se", 0.2267, 0.0512, 0.1337], ["W", 0.7267, 0.7191, 0.0658], ["Se", 0.3945, 0.3865, 0.9961], ["Se", 0.3951, 0.3871, 0.1342], ["W", 0.8936, 0.0533, 0.0654], ["Se", 0.5607, 0.7194, 0.9962], ["Se", 0.5601, 0.7216, 0.1344], ["W", 0.7261, 0.2187, 0.0644], ["Se", 0.3931, 0.8862, 0.9957], ["Se", 0.3944, 0.8865, 0.1346], ["W", 0.8941, 0.5535, 0.0652], ["Se", 0.5599, 0.2197, 0.9956], ["Se", 0.5614, 0.2194, 0.1348], ["W", 0.0591, 0.8843, 0.0655], ["Se", 0.7271, 0.553, 0.9963], ["Se", 0.7275, 0.5526, 0.1351], ["W", 0.0604, 0.3854, 0.065], ["Se", 0.7274, 0.0527, 0.9954], ["Se", 0.726, 0.0527, 0.134], ["Sc", 0.9161, 0.3306, 0.6506], ["Sc", 0.1683, 0.2301, 0.5111], ["O", 0.7959, 0.2745, 0.5723], ["Sc", 0.4112, 0.1308, 0.4905], ["Sc", 0.4552, 0.1637, 0.7128], ["O", 0.3911, 0.0031, 0.5602], ["Sc", 0.0834, 0.7244, 0.3097], ["Sc", 0.3092, 0.8569, 0.6953], ["O", 0.3851, 0.4483, 0.6395], ["Sc", 0.6217, 0.9955, 0.4545], ["O", 0.4423, 0.822, 0.4735], ["Sc", 0.7148, 0.6528, 0.516], ["Sc", 0.5627, 0.6417, 0.6227], ["Sc", 0.7254, 0.3154, 0.4832], ["O", 0.3817, 0.501, 0.7504], ["Sc", 0.9477, 0.9126, 0.3122], ["O", 0.07, 0.297, 0.4497], ["O", 0.912, 0.2789, 0.7367], ["O", 0.9621, 0.128, 0.5402], ["O", 0.2641, 0.9588, 0.4505], ["O", 0.2498, 0.3721, 0.2473], ["O", 0.2342, 0.5704, 0.4313], ["O", 0.393, 0.2243, 0.2322], ["Sc", 0.8538, 0.5902, 0.4211], ["Sc", 0.406, 0.8955, 0.3091], ["O", 0.9374, 0.5342, 0.8033], ["O", 0.5747, 0.9338, 0.2617], ["O", 0.2835, 0.9882, 0.7403], ["O", 0.4415, 0.8568, 0.7524], ["O", 0.2575, 0.7528, 0.3597], ["O", 0.9432, 0.4529, 0.4834], ["Sc", 0.1025, 0.958, 0.719], ["O", 0.6443, 0.4185, 0.2941], ["O", 0.9471, 0.8096, 0.7579], ["O", 0.3919, 0.0646, 0.3282], ["Sc", 0.0288, 0.6102, 0.5406], ["O", 0.7373, 0.3702, 0.3968], ["O", 0.0673, 0.0394, 0.2556], ["Sc", 0.3563, 0.5613, 0.4936], ["Sc", 0.9378, 0.1274, 0.7123], ["O", 0.8968, 0.1691, 0.2493], ["O", 0.1292, 0.3891, 0.3462], ["O", 0.6981, 0.6011, 0.3757], ["O", 0.7898, 0.1057, 0.6523], ["Sc", 0.7717, 0.8109, 0.729], ["Sc", 0.2377, 0.0154, 0.5948], ["O", 0.7372, 0.8202, 0.3093], ["Sc", 0.5609, 0.5028, 0.7533], ["Sc", 0.0789, 0.2163, 0.2837], ["Sc", 0.578, 0.184, 0.369], ["O", 0.6853, 0.5983, 0.6833], ["O", 0.4809, 0.006, 0.6613], ["O", 0.78, 0.9837, 0.753], ["O", 0.6262, 0.9875, 0.5526], ["O", 0.9007, 0.7302, 0.887], ["O", 0.2992, 0.1838, 0.544], ["Sc", 0.0514, 0.8878, 0.4641], ["O", 0.9147, 0.7289, 0.2842], ["O", 0.1057, 0.3205, 0.664], ["O", 0.1171, 0.1446, 0.7505], ["O", 0.9372, 0.9533, 0.6686], ["O", 0.3403, 0.3833, 0.4661], ["O", 0.0782, 0.8905, 0.3636], ["O", 0.0382, 0.4717, 0.594], ["O", 0.9918, 0.5353, 0.263], ["O", 0.5903, 0.7746, 0.6858], ["O", 0.3374, 0.6709, 0.2668], ["O", 0.2949, 0.1638, 0.6541], ["Sc", 0.4294, 0.3772, 0.2783], ["Sc", 0.922, 0.0984, 0.4321], ["O", 0.9312, 0.0853, 0.3473], ["O", 0.5722, 0.2892, 0.645], ["O", 0.2853, 0.6684, 0.6716], ["Sc", 0.7348, 0.4878, 0.6332], ["O", 0.4969, 0.7313, 0.3501], ["Sc", 0.2573, 0.0657, 0.3822], ["Sc", 0.5512, 0.7496, 0.2684], ["Sc", 0.7161, 0.617, 0.2913], ["O", 0.6245, 0.1738, 0.7492], ["Sc", 0.226, 0.4981, 0.6174], ["O", 0.8798, 0.6334, 0.5806], ["Sc", 0.8501, 0.659, 0.8142], ["O", 0.4031, 0.4596, 0.3601], ["O", 0.0468, 0.7076, 0.4635], ["O", 0.6833, 0.4426, 0.7997], ["O", 0.1157, 0.0977, 0.4411], ["Sc", 0.3052, 0.5904, 0.3481], ["Sc", 0.6236, 0.0064, 0.722], ["Sc", 0.4172, 0.6824, 0.7284], ["O", 0.2353, 0.1967, 0.3295], ["Sc", 0.9412, 0.8219, 0.6095], ["Sc", 0.6565, 0.752, 0.3957], ["Sc", 0.814, 0.4152, 0.3127], ["Sc", 0.2562, 0.0565, 0.259], ["Sc", 0.2501, 0.7684, 0.4461], ["O", 0.6002, 0.5131, 0.5779], ["Sc", 0.4459, 0.3224, 0.596], ["O", 0.9744, 0.5548, 0.3661], ["Sc", 0.5963, 0.142, 0.5942], ["O", 0.2259, 0.7114, 0.5343], ["O", 0.0645, 0.9228, 0.5484], ["Sc", 0.8017, 0.3556, 0.7599], ["Sc", 0.2791, 0.3201, 0.7037], ["Sc", 0.7381, 0.055, 0.3081], ["O", 0.1947, 0.4075, 0.5422], ["O", 0.6856, 0.6792, 0.7907], ["O", 0.4288, 0.3043, 0.7456], ["O", 0.5456, 0.5753, 0.2517], ["O", 0.5859, 0.0069, 0.3691], ["O", 0.7521, 0.7992, 0.5806], ["O", 0.7291, 0.2222, 0.31], ["O", 0.2368, 0.8653, 0.2625], ["O", 0.8518, 0.7631, 0.4564], ["Sc", 0.421, 0.8326, 0.5548], ["Sc", 0.7945, 0.0012, 0.5844], ["Sc", 0.0374, 0.4383, 0.4099], ["O", 0.8365, 0.435, 0.6844], ["O", 0.4286, 0.2377, 0.4148], ["O", 0.5688, 0.1375, 0.4532], ["Sc", 0.228, 0.3117, 0.3937], ["O", 0.5648, 0.2647, 0.54], ["O", 0.1281, 0.8618, 0.6505], ["Sc", 0.9685, 0.3121, 0.5272], ["O", 0.7466, 0.9258, 0.4359], ["O", 0.704, 0.4909, 0.4774], ["O", 0.8134, 0.1846, 0.4624], ["O", 0.4257, 0.6557, 0.5712], ["O", 0.5568, 0.626, 0.4646], ["Sc", 0.5269, 0.446, 0.4223], ["H", 0.9863, 0.5425, 0.2234], ["H", 0.8781, 0.2241, 0.2247], ["H", 0.2595, 0.4577, 0.2364], ["H", 0.2763, 0.665, 0.238], ["H", 0.1332, 0.1556, 0.7898], ["H", 0.0326, 0.5665, 0.8057], ["H", 0.8945, 0.8046, 0.9023], ["H", 0.6251, 0.3776, 0.8268]]}, "definitions": "The barrier for holes is the channel's valence edge less the insulator's, and that for electrons is the insulator's conduction edge less the channel's. By our own rule, the glass's valence edge passes over one filled level for every 20 anions, which in oxides usually puts it 0.2 to 0.7 eV under the highest, and with nitrogen can put it further. Its conduction edge passes over up to as many empty levels that are spread over fewer than ten atoms.", "run_times": ["r²SCAN and HSE06 on the channel in our DFT code, 2 runs (3 to 12 atoms): 24 to 45 s each on 16 vCPUs (AMD EPYC, Intel Xeon).", "melt, quench and vibrations of the glass with PET-MAD, 6 runs (105 atoms): 959 to 2,937 s each on 4 vCPUs (AMD EPYC, Intel Xeon).", "r²SCAN relaxation of the glass in our DFT code, 6 runs (105 atoms): 75 to 466 s each on 16 vCPUs (AMD EPYC, Intel Xeon).", "levels of the glass in our DFT code, once with HSE06 and twice with dielectric-dependent PBE0, 6 runs (105 atoms): 253 to 497 s each on 16 vCPUs (AMD EPYC).", "melt and quench of the film with PET-MAD, 16 runs (137 atoms): 1,564 to 3,142 s each on 4 vCPUs (AMD EPYC).", "relaxation of the sheet on the film with PET-MAD and D3, 16 runs (173 atoms): 366 to 597 s each on 4 vCPUs (AMD EPYC, Intel Xeon).", "r²SCAN+rVV10 relaxation of the stack in our DFT code, 16 runs (173 atoms): 78 to 291 s each on 16 vCPUs (AMD EPYC, Intel Xeon)."]}